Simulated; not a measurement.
{"material": "PbSn₀.₅Ti₀.₅O₃/KTaO₃ on SrTiO₃(001)", "family": "junctions of perovskite oxides", "design": {"substrate": "SrTiO3", "face": "001", "first": "PbSn0.5Ti0.5O3", "second": "KTaO3"}, "junction": "PbSn₀.₅Ti₀.₅O₃/KTaO₃ on SrTiO₃(001)", "structure": "perovskite", "substrate": "SrTiO₃", "face": "(001)", "method": {"program": "dft", "version": "0.2.0 for most permittivities and relaxations of superlattices", "settings": "PAW at 520 eV. Each layer is relaxed in r²SCAN as a strained bulk crystal. Its band edges are those of a dielectric-dependent hybrid, which is PBE0 with its share of exact exchange set once to the inverse of the layer's electronic permittivity in r²SCAN. r²SCAN adds the shifts from a finer k-mesh and from spin–orbit coupling. The potentials at the atoms of an r²SCAN superlattice line up the two layers, whose middles are held while the interfaces relax, and the barriers are the mean of its two interfaces'."}, "check_against_measurements": {"summary": "The barrier for holes was compared with five measured junctions (Schafranek et al., 2011; Treske et al., 2015; Baniecki et al., 2017; Kim et al., 2019; Hoffmann et al., 2026), which are too few for a verdict. Two of the five are photoemission values that their authors think 0.3 and 0.4 eV too small, and two more junctions were left out since laboratories disagree. Its mean error was 0.58 eV in a value, more than the measured values' mean size of 0.34 eV, and 0.43 eV in a change between two junctions, which beats predicting no change (0.73 eV) only through one of the five. Two barriers calculated as 1.1 eV were measured as 0.16 and 0.30 eV, and one calculated as −0.54 eV as 0.15 eV. HSE06, which hadn't been chosen beforehand, did better on the same five, with 0.37 eV in a value and 0.16 eV in a change. The barrier for electrons did worse than predicting no change, with a mean error of 1.2 eV on six junctions, whose values were derived from valence offsets and gaps, or from tunnelling fits that their authors call underestimates (Kim et al., 2017 and 2019; Cho et al., 2021). Alloys and the gaps are unchecked.", "properties": {"barrier for holes": {"bar": "missed, with too few cases, an error in a change of 0.43 eV, against a bar of 0.35 and 0.73 for predicting no change, and an error in a value of 0.58 eV, against a bar of 0.17", "least_change_taken_as_resolved": "0.75 eV"}}, "failed": {"barrier for electrons": "an error in a change of 0.83 eV, against a bar of 0.13 and 0.27 for predicting no change"}}, "warnings": "An alloy is one small ordered cell, the interfaces are undoped, and the atoms don't vibrate. Whether a layer could be grown, or would relax its strain, separate or take another structure, is untested. Each bulk layer keeps a centre of inversion, so a ferroelectric is calculated unpolarised. The superlattice's free planes can polarise. In five junctions with a titanate, barring their moves in the plane changed the r²SCAN line-up by up to 0.05 eV. Relaxed in the DFT code's r²SCAN, eleven alloys' lattice constants lay from 0.1% below to 0.8% above the interpolated ones, so an alloy's strains can be out by that much. Two B cations in equal amounts are in rock-salt order, whose gap may be far from a random alloy's. The layers share an AO plane at one interface and a BO₂ plane at the other, and the barriers are the mean of the two. Those planes leave no charge even where the cations' valences differ, so any electron gas is left out.", "definitions": "The barrier for electrons is the second layer's conduction edge less the first's, and that for holes is the first's valence edge less the second's. Of the four methods, the last is the result, and the only one that the check against measurements speaks of. The substrate only sets the lattice in the plane. Strain is positive under tension, against a lattice that in an alloy is interpolated linearly between calculated ones.", "barriers_from_the_first_layer_into_the_second_eV": {"r²SCAN": {"electrons": -0.534, "holes": 0.596}, "HSE06": {"electrons": -0.478, "holes": 0.849}, "dielectric-dependent hybrid": {"electrons": -0.316, "holes": 1.032}, "that hybrid with spin–orbit coupling": {"electrons": -0.247, "holes": 1.024}}, "calculated_alignment": "staggered (type II)", "layers": [{"material": "PbSn₀.₅Ti₀.₅O₃", "is_an_ordered_model_of_an_alloy": true, "strains_along_the_cell_vectors_in_the_plane_percent": [-2.44, -2.44], "principal_strains_in_the_plane_percent": [-2.44, -2.44], "strain_along_the_growth_percent": 2.69, "mean_bonds_A": {"Sn–O": 2.052, "Ti–O": 1.961}, "mean_B_O_B_angles_degrees": {"in the plane": 160.8, "across the plane": 174.0}, "electronic_permittivity_r2scan": 6.39, "share_of_exact_exchange": 0.157, "orbitals_of_the_edges_r2scan": {"valence": {"O 2p": 0.706, "Pb 6s": 0.281}, "conduction": {"O 2s": 0.202, "O 2p": 0.035, "Sn 5s": 0.097, "Ti 4s": 0.005, "Ti 3d": 0.334, "Pb 6p": 0.324}}, "gap_eV": {"r²SCAN": 2.618, "HSE06": 3.269, "dielectric-dependent hybrid": 3.283, "that hybrid with spin–orbit coupling": 3.077}, "structure_before_relaxing_A": {"symbols": ["O", "O", "O", "O", "O", "O", "O", "O", "O", "O", "O", "O", "Sn", "Ti", "Ti", "Sn", "Pb", "Pb", "Pb", "Pb"], "cell": [[5.524, 0.0, 0.0], [0.0, 5.524, 0.0], [0.0, 0.0, 8.126425]], "positions": [[1.2429, 1.5191, -0.203168], [4.0049, 1.2429, 0.203168], [1.5191, 4.2811, -0.203168], [4.2811, 4.0049, 0.203168], [0.27619, 0.0, 2.031606], [2.48581, 2.762, 2.031606], [1.5191, 1.2429, 4.26638], [4.2811, 1.5191, 3.860045], [1.2429, 4.0049, 4.26638], [4.0049, 4.2811, 3.860045], [-0.27619, 0.0, 6.094819], [3.03819, 2.762, 6.094819], [0.0, 0.0, 0.0], [2.762, 2.762, 0.0], [0.0, 0.0, 4.063213], [2.762, 2.762, 4.063213], [2.762, 0.0, 2.031606], [0.0, 2.762, 2.031606], [2.762, 0.0, 6.094819], [0.0, 2.762, 6.094819]]}, "structure_after_relaxing_A": {"symbols": ["O", "O", "O", "O", "O", "O", "O", "O", "O", "O", "O", "O", "Sn", "Ti", "Ti", "Sn", "Pb", "Pb", "Pb", "Pb"], "cell": [[5.524, 0.0, 0.0], [0.0, 5.524, 0.0], [-0.00013, -0.042769, 8.222446]], "positions": [[1.183617, 1.603491, 8.211099], [3.879224, 1.18643, 0.073801], [1.644646, 4.294801, 8.148644], [4.340254, 3.877739, 0.011347], [0.080358, -0.082265, 2.09527], [2.681577, 2.82288, 2.015953], [1.578189, 1.094354, 4.12257], [4.406711, 1.554185, 4.037422], [1.117159, 3.927045, 4.185024], [3.945682, 4.386876, 4.099876], [5.443512, 0.039495, 6.127175], [2.842294, 2.65835, 6.206493], [0.0, 0.0, -0.0], [2.762, 2.762, 0.0], [-6.5e-05, -0.021385, 4.111223], [2.761935, 2.740615, 4.111223], [2.739573, -0.035572, 2.059799], [0.022362, 2.776188, 2.051424], [2.784297, -0.007197, 6.162647], [-0.022492, 2.705043, 6.171022]]}}, {"material": "KTaO₃", "is_an_ordered_model_of_an_alloy": false, "strains_along_the_cell_vectors_in_the_plane_percent": [-2.11, -2.11], "principal_strains_in_the_plane_percent": [-2.11, -2.11], "strain_along_the_growth_percent": 0.8, "mean_bonds_A": {"Ta–O": 1.972}, "mean_B_O_B_angles_degrees": {"in the plane": 179.8, "across the plane": 180.0}, "electronic_permittivity_r2scan": 4.86, "share_of_exact_exchange": 0.206, "orbitals_of_the_edges_r2scan": {"valence": {"O 2p": 0.999}, "conduction": {"Ta 5d": 1.0}}, "gap_eV": {"r²SCAN": 2.68, "HSE06": 3.64, "dielectric-dependent hybrid": 3.999, "that hybrid with spin–orbit coupling": 3.854}, "structure_before_relaxing_A": {"symbols": ["O", "O", "O", "O", "O", "O", "O", "O", "O", "O", "O", "O", "Ta", "Ta", "Ta", "Ta", "K", "K", "K", "K"], "cell": [[5.524, 0.0, 0.0], [0.0, 5.524, 0.0], [0.0, 0.0, 8.082705]], "positions": [[1.2429, 1.5191, -0.202078], [4.0049, 1.2429, 0.202078], [1.5191, 4.2811, -0.202078], [4.2811, 4.0049, 0.202078], [0.276186, 0.0, 2.020676], [2.485814, 2.762, 2.020676], [1.2429, 1.5191, 4.24343], [4.0049, 1.2429, 3.839274], [1.5191, 4.2811, 4.24343], [4.2811, 4.0049, 3.839274], [-0.276186, 0.0, 6.062029], [3.038186, 2.762, 6.062029], [0.0, 0.0, 0.0], [2.762, 2.762, 0.0], [0.0, 0.0, 4.041352], [2.762, 2.762, 4.041352], [2.762, 0.0, 2.020676], [0.0, 2.762, 2.020676], [2.762, 0.0, 6.062029], [0.0, 2.762, 6.062029]]}, "structure_after_relaxing_A": {"symbols": ["O", "O", "O", "O", "O", "O", "O", "O", "O", "O", "O", "O", "Ta", "Ta", "Ta", "Ta", "K", "K", "K", "K"], "cell": [[5.524, 0.0, 0.0], [0.0, 5.524, 0.0], [0.0, 0.0, 8.043456]], "positions": [[1.378832, 1.383162, 8.042561], [4.140832, 1.378838, 0.000896], [1.383168, 4.145162, 8.042561], [4.145168, 4.140838, 0.000896], [0.00083, 0.000186, 2.010864], [2.76117, 2.762186, 2.010864], [1.378832, 1.383162, 4.022624], [4.140832, 1.378838, 4.020832], [1.383168, 4.145162, 4.022624], [4.145168, 4.140838, 4.020832], [5.52317, -0.000186, 6.032592], [2.76283, 2.761814, 6.032592], [0.0, 0.0, -0.0], [2.762, 2.762, -0.0], [0.0, 0.0, 4.021728], [2.762, 2.762, 4.021728], [2.761977, -3e-06, 2.010864], [2.3e-05, 2.761997, 2.010864], [2.762023, 3e-06, 6.032592], [-2.3e-05, 2.762003, 6.032592]]}}], "superlattice": {"thicknesses_A": {"KTaO₃": 22.1, "PbSn₀.₅Ti₀.₅O₃": 26.7}, "atoms_held": [1, 3, 6, 8, 11, 14, 17, 20, 23, 26, 29, 31, 34, 36, 39, 42, 45, 48, 51, 53, 56, 59, 63, 66, 70, 73, 76, 79, 82, 85, 89, 92, 95, 98, 102, 105, 108, 111, 115, 118], "structure_before_relaxing_A": {"symbols": ["O", "O", "O", "O", "O", "O", "O", "O", "O", "O", "O", "O", "O", "O", "O", "O", "O", "O", "O", "O", "O", "O", "O", "O", "O", "O", "O", "O", "O", "O", "O", "O", "O", "Ta", "Ta", "Ta", "Ta", "Ta", "Ta", "Ta", "Ta", "Ta", "Ta", "Ta", "K", "K", "K", "K", "K", "K", "K", "K", "K", "K", "K", "O", "O", "O", "O", "O", "O", "O", "O", "O", "O", "O", "O", "O", "O", "O", "O", "O", "O", "O", "O", "O", "O", "O", "O", "O", "O", "O", "O", "O", "O", "O", "O", "O", "O", "O", "O", "O", "O", "O", "Sn", "Sn", "Sn", "Ti", "Ti", "Ti", "Ti", "Ti", "Ti", "Ti", "Sn", "Sn", "Sn", "Pb", "Pb", "Pb", "Pb", "Pb", "Pb", "Pb", "Pb", "Pb", "Pb", "Pb", "Pb", "Pb"], "cell": [[5.524, 0.0, 0.0], [0.0, 5.524, 0.0], [-0.000422, -0.138999, 48.842454]], "positions": [[1.37841, 1.244163, 48.841558], [1.378832, 1.383162, 8.042561], [1.378832, 1.383162, 16.086017], [4.140832, 1.378838, 8.044352], [4.140832, 1.378838, 16.087808], [1.382745, 4.006163, 48.841558], [1.383168, 4.145162, 8.042561], [1.383168, 4.145162, 16.086017], [4.145168, 4.140838, 8.044352], [4.145168, 4.140838, 16.087808], [0.00083, 0.000186, 2.010864], [0.00083, 0.000186, 10.05432], [0.00083, 0.000186, 18.097776], [2.76117, 2.762186, 2.010864], [2.76117, 2.762186, 10.05432], [2.76117, 2.762186, 18.097776], [1.378832, 1.383162, 4.022624], [1.378832, 1.383162, 12.06608], [1.378832, 1.383162, 20.109536], [4.140832, 1.378838, 4.020832], [4.140832, 1.378838, 12.064288], [4.140832, 1.378838, 20.107744], [1.383168, 4.145162, 4.022624], [1.383168, 4.145162, 12.06608], [1.383168, 4.145162, 20.109536], [4.145168, 4.140838, 4.020832], [4.145168, 4.140838, 12.064288], [4.145168, 4.140838, 20.107744], [5.52317, -0.000186, 6.032592], [5.52317, -0.000186, 14.076048], [2.76283, 2.761814, 6.032592], [2.76283, 2.761814, 14.076048], [2.76283, 2.761814, 22.119504], [0.0, 0.0, -0.0], [0.0, 0.0, 8.043456], [0.0, 0.0, 16.086912], [2.762, 2.762, 8.043456], [2.762, 2.762, 16.086912], [0.0, 0.0, 4.021728], [0.0, 0.0, 12.065184], [0.0, 0.0, 20.10864], [2.762, 2.762, 4.021728], [2.762, 2.762, 12.065184], [2.762, 2.762, 20.10864], [2.761977, -3e-06, 2.010864], [2.761977, -3e-06, 10.05432], [2.761977, -3e-06, 18.097776], [2.3e-05, 2.761997, 2.010864], [2.3e-05, 2.761997, 10.05432], [2.3e-05, 2.761997, 18.097776], [2.762023, 3e-06, 6.032592], [2.762023, 3e-06, 14.076048], [-2.3e-05, 2.762003, 6.032592], [-2.3e-05, 2.762003, 14.076048], [-2.3e-05, 2.762003, 22.119504], [1.183714, 1.635568, 24.163769], [1.183584, 1.592799, 32.386215], [1.183454, 1.55003, 40.608661], [3.879191, 1.175738, 24.248917], [3.879061, 1.132969, 32.471363], [3.878931, 1.0902, 40.693809], [3.879224, 1.18643, 0.073801], [1.644743, 4.326878, 24.101314], [1.644613, 4.284109, 32.32376], [1.644483, 4.24134, 40.546206], [4.340221, 3.867047, 24.186463], [4.340091, 3.824278, 32.408909], [4.339961, 3.781509, 40.631355], [4.340254, 3.877739, 0.011347], [0.080325, 5.431043, 26.270386], [0.080195, 5.388274, 34.492832], [0.080065, 5.345505, 42.715278], [2.681544, 2.812188, 26.191069], [2.681414, 2.769419, 34.413515], [2.681284, 2.72665, 42.635961], [1.578156, 1.083662, 28.297686], [1.578026, 1.040893, 36.520132], [1.577896, 0.998124, 44.742578], [4.406678, 1.543493, 28.212538], [4.406548, 1.500724, 36.434984], [4.406418, 1.457955, 44.65743], [1.117126, 3.916353, 28.36014], [1.116996, 3.873584, 36.582586], [1.116866, 3.830815, 44.805032], [3.945649, 4.376184, 28.274992], [3.945519, 4.333415, 36.497438], [3.945389, 4.290646, 44.719884], [5.443609, 0.071572, 22.079845], [5.443479, 0.028803, 30.302291], [5.443349, -0.013966, 38.524737], [5.443219, -0.056735, 46.747183], [2.842261, 2.647658, 30.381609], [2.842131, 2.604889, 38.604055], [2.842001, 2.56212, 46.826501], [-3.3e-05, -0.010692, 24.175116], [-0.000163, -0.053461, 32.397562], [-0.000293, -0.09623, 40.620008], [2.761967, 2.751308, 24.175116], [2.761837, 2.708539, 32.397562], [2.761707, 2.66577, 40.620008], [2.762, 2.762, 0.0], [-9.8e-05, -0.032077, 28.286339], [-0.000228, -0.074846, 36.508785], [-0.000358, -0.117615, 44.731231], [2.761902, 2.729923, 28.286339], [2.761772, 2.687154, 36.508785], [2.761642, 2.644385, 44.731231], [2.73954, -0.046264, 26.234915], [2.73941, -0.089033, 34.457361], [2.73928, 5.392198, 42.679807], [0.022329, 2.765496, 26.22654], [0.022199, 2.722727, 34.448986], [0.022069, 2.679958, 42.671432], [2.784394, 0.02488, 22.115317], [2.784264, -0.017889, 30.337763], [2.784134, -0.060658, 38.560209], [2.784004, -0.103427, 46.782655], [5.501475, 2.694351, 30.346138], [5.501345, 2.651582, 38.568584], [5.501215, 2.608813, 46.79103]]}, "structure_after_relaxing_A": {"symbols": ["O", "O", "O", "O", "O", "O", "O", "O", "O", "O", "O", "O", "O", "O", "O", "O", "O", "O", "O", "O", "O", "O", "O", "O", "O", "O", "O", "O", "O", "O", "O", "O", "O", "Ta", "Ta", "Ta", "Ta", "Ta", "Ta", "Ta", "Ta", "Ta", "Ta", "Ta", "K", "K", "K", "K", "K", "K", "K", "K", "K", "K", "K", "O", "O", "O", "O", "O", "O", "O", "O", "O", "O", "O", "O", "O", "O", "O", "O", "O", "O", "O", "O", "O", "O", "O", "O", "O", "O", "O", "O", "O", "O", "O", "O", "O", "O", "O", "O", "O", "O", "O", "Sn", "Sn", "Sn", "Ti", "Ti", "Ti", "Ti", "Ti", "Ti", "Ti", "Sn", "Sn", "Sn", "Pb", "Pb", "Pb", "Pb", "Pb", "Pb", "Pb", "Pb", "Pb", "Pb", "Pb", "Pb", "Pb"], "cell": [[5.524, 0.0, 0.0], [0.0, 5.524, 0.0], [-0.000422, -0.138999, 48.842454]], "positions": [[1.376105, 1.253829, 48.798959], [1.378832, 1.383162, 8.042561], [1.377416, 1.380008, 16.084693], [4.140832, 1.378838, 8.044352], [4.142317, 1.376149, 16.086889], [1.393571, 3.99735, 48.769988], [1.383168, 4.145162, 8.042561], [1.381462, 4.144542, 16.08259], [4.145168, 4.140838, 8.044352], [4.146181, 4.140475, 16.08618], [0.004592, -0.008505, 1.99698], [0.00083, 0.000186, 10.05432], [0.003048, -0.00581, 18.097328], [2.755851, 2.776654, 1.999617], [2.76117, 2.762186, 10.05432], [2.75752, 2.760536, 18.093098], [1.379741, 1.381016, 4.008885], [1.378832, 1.383162, 12.06608], [1.411248, 1.345094, 20.108929], [4.145185, 1.383061, 4.004644], [4.140832, 1.378838, 12.064288], [4.166648, 1.401762, 20.089315], [1.377811, 4.146416, 4.017589], [1.383168, 4.145162, 12.06608], [1.354296, 4.111682, 20.108944], [4.143094, 4.14835, 4.013062], [4.145168, 4.140838, 12.064288], [4.108888, 4.170631, 20.1037], [5.522203, 0.003507, 6.026797], [5.52317, -0.000186, 14.076048], [2.763224, 2.761627, 6.027595], [2.76283, 2.761814, 14.076048], [2.772526, 2.743991, 22.11467], [-0.004118, 0.025516, 0.032912], [0.0, 0.0, 8.043456], [0.00016, -0.001791, 16.073415], [2.762, 2.762, 8.043456], [2.761734, 2.760495, 16.103009], [-0.000138, 0.002092, 4.03683], [0.0, 0.0, 12.065184], [0.000816, -0.00364, 20.086919], [2.761341, 2.765609, 3.995206], [2.762, 2.762, 12.065184], [2.764296, 2.757715, 20.140855], [2.760094, 0.008267, 1.977143], [2.761977, -3e-06, 10.05432], [2.762261, -0.0028, 18.09162], [-0.000466, 2.766951, 1.976573], [2.3e-05, 2.761997, 10.05432], [6.2e-05, 2.758915, 18.092986], [2.761719, 0.001548, 6.027129], [2.762023, 3e-06, 14.076048], [-0.000293, 2.763269, 6.027096], [-2.3e-05, 2.762003, 14.076048], [0.003727, 2.758291, 22.170795], [1.261884, 1.56713, 24.2065], [1.183584, 1.592799, 32.386215], [1.184065, 1.549081, 40.61459], [3.909564, 1.201632, 24.188568], [3.879061, 1.132969, 32.471363], [3.875766, 1.085486, 40.690484], [4.109374, 1.359846, -0.022083], [1.618445, 4.305538, 24.132642], [1.644613, 4.284109, 32.32376], [1.644241, 4.238402, 40.561288], [4.261395, 3.934608, 24.218948], [4.340091, 3.824278, 32.408909], [4.34074, 3.778647, 40.634028], [4.153722, 4.106336, -0.054068], [0.052691, 5.451478, 26.280538], [0.080195, 5.388274, 34.492832], [0.064935, 5.350012, 42.72597], [2.708211, 2.788171, 26.200799], [2.681414, 2.769419, 34.413515], [2.696381, 2.709837, 42.652851], [1.587436, 1.077094, 28.299186], [1.578026, 1.040893, 36.520132], [1.592818, 0.975097, 44.750515], [4.420187, 1.558804, 28.220593], [4.406548, 1.500724, 36.434984], [4.417175, 1.455754, 44.706082], [1.109595, 3.907698, 28.334214], [1.116996, 3.873584, 36.582586], [1.095586, 3.807481, 44.797159], [3.939071, 4.385436, 28.281846], [3.945519, 4.333415, 36.497438], [3.944585, 4.295842, 44.747176], [5.503059, -0.000548, 22.08951], [5.453652, 0.022339, 30.302383], [5.443349, -0.013966, 38.524737], [5.507353, -0.11781, 46.791377], [2.835357, 2.653813, 30.381733], [2.842131, 2.604889, 38.604055], [2.787242, 2.545239, 46.824544], [0.000783, -0.011037, 24.181036], [-0.000163, -0.053461, 32.397562], [-0.000411, -0.096481, 40.62709], [2.760746, 2.751611, 24.196751], [2.761837, 2.708539, 32.397562], [2.762876, 2.664157, 40.627896], [2.764049, 2.795785, 0.064542], [-0.000531, -0.028702, 28.283999], [-0.000228, -0.074846, 36.508785], [-0.004678, -0.11382, 44.749645], [2.763846, 2.731234, 28.291785], [2.761772, 2.687154, 36.508785], [2.761819, 2.647386, 44.754924], [2.74937, -0.036933, 26.23633], [2.73941, -0.089033, 34.457361], [2.74377, 5.396899, 42.691064], [0.019072, 2.765181, 26.231804], [0.022199, 2.722727, 34.448986], [0.022584, 2.684382, 42.687626], [2.769249, -6.3e-05, 22.300737], [2.781617, -0.018026, 30.344705], [2.784134, -0.060658, 38.560209], [2.748889, -0.041829, 46.81455], [5.506358, 2.699448, 30.349553], [5.501345, 2.651582, 38.568584], [5.518969, 2.678193, 46.814875]]}}, "run_times": ["r²SCAN relaxation of a strained layer in the DFT code, 4 runs (20 atoms): 23 to 54 s each on 16 vCPUs (AMD EPYC, Intel Xeon).", "r²SCAN bands and permittivity of a strained layer in the DFT code, 2 runs (20 atoms): 92 to 101 s each on 16 vCPUs (AMD EPYC, Intel Xeon).", "r²SCAN, HSE06, dielectric-dependent hybrid and spin–orbit levels of a strained layer in the DFT code, 2 runs (20 atoms): 160 to 190 s each on 16 vCPUs (AMD EPYC, Intel Xeon).", "r²SCAN relaxation of the superlattice (120 atoms): 291 s on 16 vCPUs (AMD EPYC)."]}